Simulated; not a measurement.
{"formula": "CsSr2Nb3O10", "space_group": "P4/mmm", "property": "phonon spectrum", "method": {"name": "harmonic phonons by finite displacements in r²SCAN", "program": "Our DFT code for the forces and phonopy 4.13 for the interpolation, with our own scripts for the force constants and sums", "known_error": "In our tests of r²SCAN, 11 of 136 crystals with a measured structure had an imaginary mode, and in 7 crystals whose lowest mode was at 20i to 73i cm⁻¹, VASP's lay within 9 cm⁻¹ of it."}, "notes": ["The force constants are from frozen waves at 8 distinct wavevectors, on a superlattice that is at least 11 Å across.", "The LO–TO splitting is from Born charges and ε∞ found by perturbation theory in our DFT code with r²SCAN.", "The zone's boundary is listed only where a wave doubles the cell.", "The dispersion's lines are in the reciprocal axes of the conventional cell, and run from Γ up to the wave that doubles the primitive cell. A point with * is interpolated, which is least sure for the lowest branches, and can make a real mode imaginary. At ζ = 0 the longitudinal modes have their shift for that direction.", "A negative frequency is an imaginary one.", "The remaining notes are on the crystal's structure and ground state.", "The gap in r²SCAN is typically 20 to 30% too narrow, by our tests."], "caution": "Some of these results are doubtful; see the notes after them.", "structure": {"cell": {"a": 3.944, "c": 15.415}, "sites": [["Cs", "1a", 0, 0, 0], ["Sr", "2g", 0, 0, 0.3562], ["Nb", "1d", 0.5, 0.5, 0.5], ["Nb", "2h", 0.5, 0.5, 0.2178], ["O", "2e", 0, 0.5, 0.5], ["O", "2h", 0.5, 0.5, 0.1036], ["O", "2h", 0.5, 0.5, 0.3736], ["O", "4i", 0, 0.5, 0.2443]], "relaxed_in": "r²SCAN", "starting_structure": "a calculated one from the Materials Project"}, "values": {"has_imaginary_modes": true, "most_imaginary_frequency_cm-1": -172, "most_imaginary_at": "A", "highest_frequency_cm-1": 944, "optical_frequencies_at_gamma_cm-1": [-31, -31, 46, 46, 55, 58, 58, 87, 87, 97, 120, 120, 132, 132, 152, 166, 175, 175, 176, 196, 196, 223, 223, 224, 224, 233, 233, 240, 301, 302, 302, 302, 399, 433, 462, 528, 528, 529, 529, 602, 602, 636, 728, 900, 944], "frequencies_at_zone_boundary_cm-1": {"A": [-172, -75, -75, 38, 76, 76, 100, 100, 122, 122, 126, 126, 145, 145, 149, 149, 162, 162, 168, 178, 230, 230, 244, 341, 341, 349, 349, 350, 350, 362, 362, 407, 418, 418, 428, 428, 455, 457, 489, 489, 529, 582, 624, 774, 793, 889, 898, 938], "M": [-172, -74, -74, 38, 74, 74, 101, 101, 122, 122, 126, 126, 144, 144, 149, 149, 163, 163, 163, 182, 229, 229, 244, 341, 341, 349, 349, 351, 351, 362, 362, 407, 418, 418, 428, 428, 455, 457, 489, 489, 528, 582, 624, 774, 793, 890, 897, 938], "X": [-61, 39, 46, 81, 84, 91, 94, 96, 99, 102, 105, 118, 118, 137, 153, 161, 161, 183, 194, 200, 215, 229, 245, 274, 276, 280, 296, 322, 340, 341, 341, 349, 361, 372, 400, 412, 467, 476, 490, 493, 549, 586, 599, 735, 747, 883, 885, 893], "R": [-51, 39, 40, 80, 84, 89, 90, 95, 102, 102, 105, 113, 118, 136, 139, 163, 182, 185, 193, 198, 222, 224, 240, 274, 277, 279, 296, 322, 341, 341, 344, 349, 361, 368, 405, 409, 467, 476, 490, 493, 549, 586, 599, 735, 747, 880, 889, 892], "Z": [-31, -31, 20, 20, 36, 36, 38, 59, 61, 61, 86, 86, 103, 120, 120, 132, 132, 153, 174, 175, 175, 175, 196, 196, 223, 223, 224, 224, 233, 233, 240, 301, 302, 302, 302, 417, 462, 462, 528, 528, 529, 529, 602, 602, 728, 747, 940, 944]}, "dispersion_cm-1": {"(ζ, 0, 0)": {"ζ = 0": [-31, 0, 0, 0, 45, 46, 55, 58, 58, 85, 87, 94, 97, 120, 120, 132, 140, 152, 166, 175, 176, 196, 196, 223, 223, 224, 224, 231, 233, 240, 301, 302, 302, 302, 399, 406, 433, 462, 528, 529, 529, 562, 602, 636, 728, 793, 900, 944], "ζ = 1/4*": [40, 43, 58, 61, 71, 79, 85, 88, 97, 114, 117, 119, 119, 148, 161, 161, 168, 174, 176, 185, 207, 213, 219, 230, 240, 251, 262, 280, 302, 303, 308, 324, 331, 351, 380, 393, 439, 455, 518, 519, 570, 596, 603, 694, 743, 858, 890, 916], "ζ = 1/2": [-61, 39, 46, 81, 84, 91, 94, 96, 99, 102, 105, 118, 118, 137, 153, 161, 161, 183, 194, 200, 215, 229, 245, 274, 276, 280, 296, 322, 340, 341, 341, 349, 361, 372, 400, 412, 467, 476, 490, 493, 549, 586, 599, 735, 747, 883, 885, 893]}, "(ζ, ζ, 0)": {"ζ = 0": [-31, 0, 0, 0, 45, 46, 55, 58, 58, 85, 87, 94, 97, 120, 120, 132, 140, 152, 166, 175, 176, 196, 196, 223, 223, 224, 224, 231, 233, 240, 301, 302, 302, 302, 399, 406, 433, 462, 528, 529, 529, 562, 602, 636, 728, 793, 900, 944], "ζ = 1/4": [4, 42, 60, 63, 76, 82, 96, 98, 101, 111, 114, 133, 144, 153, 154, 157, 172, 183, 196, 212, 214, 226, 264, 268, 272, 274, 287, 292, 298, 318, 326, 342, 347, 384, 404, 405, 441, 451, 513, 514, 560, 598, 626, 740, 769, 889, 890, 907], "ζ = 1/2": [-172, -74, -74, 38, 74, 74, 101, 101, 122, 122, 126, 126, 144, 144, 149, 149, 163, 163, 163, 182, 229, 229, 244, 341, 341, 349, 349, 351, 351, 362, 362, 407, 418, 418, 428, 428, 455, 457, 489, 489, 528, 582, 624, 774, 793, 890, 897, 938]}, "(0, 0, ζ)": {"ζ = 0": [-31, -31, 0, 0, 0, 46, 46, 58, 58, 78, 87, 87, 97, 120, 120, 132, 132, 152, 174, 175, 175, 176, 196, 196, 223, 223, 224, 224, 233, 233, 240, 301, 302, 302, 302, 417, 462, 462, 528, 528, 529, 529, 602, 602, 728, 747, 940, 944], "ζ = 1/4*": [-31, -31, 13, 13, 23, 41, 41, 60, 60, 70, 86, 86, 100, 120, 120, 132, 132, 153, 174, 175, 175, 175, 196, 196, 223, 223, 224, 224, 233, 233, 240, 301, 302, 302, 302, 417, 462, 462, 528, 528, 529, 529, 602, 602, 728, 747, 940, 944], "ζ = 11/24*": [-31, -31, 20, 20, 36, 36, 38, 60, 61, 61, 86, 86, 102, 121, 121, 132, 132, 153, 174, 175, 175, 175, 196, 196, 223, 223, 224, 224, 233, 233, 240, 301, 302, 302, 302, 417, 462, 463, 528, 528, 529, 529, 602, 602, 728, 747, 940, 944], "ζ = 1/2": [-31, -31, 20, 20, 36, 36, 38, 59, 61, 61, 86, 86, 103, 120, 120, 132, 132, 153, 174, 175, 175, 175, 196, 196, 223, 223, 224, 224, 233, 233, 240, 301, 302, 302, 302, 417, 462, 462, 528, 528, 529, 529, 602, 602, 728, 747, 940, 944]}}, "density_of_states": {"bin_width_cm-1": 50, "percent_of_modes": [4, 10, 14, 10, 10, 6, 11, 5, 5, 4, 4, 4, 2, 0, 2, 2, 0, 4, 2], "percent_imaginary": 1.7}, "mean_frequency_cm-1": null, "zero_point_energy_meV_per_atom": null, "vibrational_entropy_J_per_K_mol_atoms": null, "isochoric_heat_capacity_J_per_K_mol_atoms": null}, "ground_state": {"method": "r²SCAN", "program": "our DFT code", "energy_above_hull_meV_per_atom": 0, "magnetic_order": "none"}, "notes_on_the_results": {"notes": ["There are imaginary modes at 6 of the 8 wavevectors that were calculated. The lowest calculated mode is 172i cm⁻¹ at A. It has 100% of its kinetic energy on O, and moves the atoms mostly perpendicular to c. O moves furthest. So the crystal would distort at 0 K, unless zero-point motion prevents it. Heat can make such a structure stable, which harmonic phonons can't show.", "The optical frequencies at Γ are without the shift of the longitudinal modes, which takes none above the highest.", "The sums over the modes don't count as values, since they need every mode to be real. With every imaginary mode, which is 1.7% of all, taken as a real one of the same size, the sums over the zone give a mean frequency of 315 cm⁻¹, a zero-point energy of 58.5 meV per atom, and at 298 K an entropy of 24.9 and a heat capacity of 20.0 J/(K·mol of atoms). The lowest gap in the spectrum runs from 476 to 489 cm⁻¹."]}, "run_times": {"this_property": ["Our DFT code, r²SCAN single point (16 atoms, 128 k-points): 18 s on 4 vCPUs (AMD EPYC).", "Our DFT code, r²SCAN single point, 66 runs: from 9 s (16 atoms, 128 k-points) to 74 s (64 atoms, 32 k-points) on 16 vCPUs (AMD EPYC), summing to 31 min.", "Our DFT code, r²SCAN DFPT permittivity and Born charges with their ground state (16 atoms, 64 k-points, further k-points of its own for the field's response): 19 s on 16 vCPUs (AMD EPYC).", "phonopy, phonon spectrum and thermal properties from given force constants (16 atoms): 3 s on 4 vCPUs (AMD EPYC).", "phonopy, phonon density of states from given force constants (16 atoms): 2 s on 4 vCPUs (AMD EPYC).", "phonopy, phonon dispersion from given force constants (16 atoms): 2 s on 4 vCPUs (AMD EPYC).", "Together these used 8.3 vCPU-hours."]}}